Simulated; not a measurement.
{"formula": "KCu(CO3)2", "space_group": "R-3", "property": "electric field gradients and quadrupole couplings", "method": {"name": "r²SCAN", "program": "dft", "known_error": "In our tests on 74 crystals, none a known magnet or with a U, 83 quadrupole couplings lay typically 10% from the measured ones, but small ones can be far off, and in four salts with nearly degenerate d orbitals Fe's Mössbauer splittings were mostly 1.6 to 3 times too large."}, "notes": ["The gradients are for atoms at rest. Vzz is the tensor's principal value of largest size. A coupling is the size of eQVzz/h, for the isotope's tabulated quadrupole moment Q (Stone, IAEA, INDC(NDS)-0833, 2021).", "The gradients are those of the magnetic state, whose order, uneven filling of the orbitals or slight distortion can give a site a gradient or an asymmetry that the structure's symmetry forbids. Where it makes a site's atoms differ, the largest is given. An NQR line leaves out the hyperfine field of that order, which would split it.", "The remaining notes are on the crystal's structure and ground state.", "r²SCAN can choose the wrong magnetic order, or give one to a crystal that really has none."], "caution": "Some of these results are doubtful; see the notes after them.", "values": {"sites": {"K": {"Vzz_1e21_V_per_m2": -3.79, "asymmetry": 0.0, "isotope": "39K", "quadrupole_coupling_size_MHz": 5.52, "highest_NQR_line_MHz": 2.76}, "Cu": {"Vzz_1e21_V_per_m2": -0.42, "asymmetry": 0.0, "Vzz_axis": "along c", "isotope": "63Cu", "quadrupole_coupling_size_MHz": 2.21, "highest_NQR_line_MHz": 1.11}, "C": {"Vzz_1e21_V_per_m2": 2.89, "asymmetry": 0.0}, "O": {"Vzz_1e21_V_per_m2": 11.7, "asymmetry": 0.84, "isotope": "17O", "quadrupole_coupling_size_MHz": 7.24, "highest_NQR_line_MHz": 1.96}}}, "structure": {"cell": {"a": 4.733, "c": 18.477}, "sites": [["K", "3a", 0, 0, 0], ["Cu", "3b", 0, 0, 0.5], ["C", "6c", 0, 0, 0.2262], ["O", "18f", 0.0373, 0.2877, 0.2286]], "relaxed_in": "r²SCAN", "starting_structure": "a calculated one from the Alexandria database"}, "ground_state": {"method": "r²SCAN", "program": "dft", "energy_above_hull_meV_per_atom": 13, "magnetic_order": "ferromagnetic", "kind_of_order_is_decided_in_this_method": false}, "notes_on_the_results": {"notes": ["By Löwdin's projections, Cu's d orbitals hold 9.01 electrons, and dxy + dx²−y² − (dxz + dyz)/2 − dz² is −0.01, with z along the axis of Vzz. These counts move charge from anions to cations, so they compare only between sites with like neighbours, and to about 0.03 electron. A positive imbalance makes Vzz more positive, but uneven p orbitals, which aren't counted, often outweigh it.", "Where the asymmetry is near 1, Vzz's sign and axis say little.", "The remaining notes are on the crystal's structure and ground state.", "The magnetic order is undecided, since the lowest states are too close to rank with confidence.", "Without a U, the gap in r²SCAN of a compound with moments on an open d shell can be several times too narrow."]}, "run_times": {"this_property": ["r²SCAN single point with electric field gradients (10 atoms, 338 k-points, spin-polarised): 68 s on 4 vCPUs (Intel Xeon).", "r²SCAN single point (10 atoms, 338 k-points, spin-polarised): 44 s on 4 vCPUs (Intel Xeon).", "Together these used 7.5 vCPU-minutes."]}}